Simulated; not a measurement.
{"film": "amorphous In–Ga–Zn oxide (In:Ga:Zn = 1:2:1)", "defect": "an oxygen vacancy", "method": "Plane-wave PAW DFT in VASP 6.6.1, with the potentials In_d, Ga_d_GW, Zn, O and H, at 450 eV, in a periodic amorphous cell of about 72 metal atoms, made self-consistent at the one k-point (¼, ¼, ¼). Each run begins with a rough one in PBEsol, which in a charged cell gives a BRMIX warning, as it starts from neutral atoms. Every run is a single point at a structure that r²SCAN relaxed in our DFT code, in a cell that a learned potential had quenched. A defect's structure is a minimum from a search about one site. It needn't be the lowest there, nor its charge the stable one. The cell has one defect for about 100 O, and a uniform background cancels any charge. Its O are matched to the perfect film's by the least movement, which also names any vacant site, and a distance from the defect is from the nearest of that site and its H. The O K edge is the absorption of X-rays by one O's 1s electron, in the dipole approximation, as the mean of three polarisations. The cell is made self-consistent, without spin, with a whole 1s electron or half of one taken from that O and from the cell, in the meta-GGA r²SCAN or LAK. With that density held, the empty levels are found at four special k-points. A line's energy is its level, plus the cost in total energy of the whole hole in the same functional, plus one constant for each method, which puts crystalline ZnO's highest peak at 537.6 eV, the median of seven published spectra, which span 1.1 eV. Lines are Gaussians, 1 eV wide at half height, and there are no vibrations or excitations of a second electron. Everything is for 528 to 548 eV. The edge is where the cross-section first reaches 0.25 Mb, the mean energy is weighted by it, and a peak is a maximum that stands out by 3% of the highest. An initial-state shift is the depth of r²SCAN's 1s level with no hole, less the mean in the perfect cell. For that, the levels of the half of the atoms that lie furthest from the defect are aligned with the perfect cell's. The O is the hydroxyl's, or at a vacancy the one within 4 Å whose level the vacancy changes most, up or down. It's compared with the O at the same site of the perfect film. A film's spectrum would be the mean over all its O. In, Ga and Zn count as bonded to O within 2.65, 2.35 and 2.5 Å, and to H within 2.45, 2.2 and 2.25, and H to O within 1.3.", "film's_making": "The film is modelled by 8 cubic, periodic and stoichiometric cells of 171 atoms, with no surface and no hydrogen of their own. A learned potential cooled each from a melt, at 10 K/ps from 1,900 to 700 K, at no pressure. r²SCAN relaxed the cells to zero pressure, though a cube keeps a shear stress of about 1 GPa, and aged them: it put a vacancy (neutral, and +2) or a proton at each O, or a hydride beside each metal atom, relaxed, undid that and relaxed again, and kept any form that was over 0.04 eV lower with no O–O or metal–metal bond. A wider search can still find lower ones. A sputtered or ALD film isn't made so, and its structure may differ.", "known_errors": "At three sites in r²SCAN with a whole hole, a 3×3×3 mesh in place of the four k-points changed the cross-section by 1% on average, and moved the edge and peaks by at most 0.1 eV, though a faint peak can come or go. No larger cell was tried, and no second code has repeated a spectrum.", "lab_check": "Six measured peaks of crystalline β-Ga₂O₃, In₂O₃ and Mg(OH)₂ were compared with our nearest ones. On the scale that we had fixed beforehand, from the highest peaks of ZnO and MgO, r²SCAN's with a whole hole were 1.0 eV off on average, or 30% of the peaks' spacing, which misses our bar of 15%. That matched different peaks of MgO, so after seeing the spectra we set the scale here on ZnO alone. On it the miss is 0.5 eV (15%) with a whole hole in either functional, which is no fresh test. Half a hole does as well on the oxides, but gives no separate first peak in the hydroxide. The heights weren't checked, and we found no measured spectrum of a film like these or of a defect.", "series": "O K edges: oxygen vacancies in amorphous In–Ga–Zn oxide (In:Ga:Zn = 1:2:1)", "cell": {"name": "cell 6, site 110", "atoms_with_no_defect": "In18 Ga36 Zn18 O99", "side_Å": 13.02, "film's_density_g/cm³": 5.66}, "charge": "0", "metals_about_the_vacant_site_in_the_perfect_film": "InGaZn", "atoms_within_4_Å_of_the_defect_or_described_below,_by_their_numbers_in_this_cell,_xyz_in_Å": "the vacant site: 0.00 0.00 0.00; In 5: 0.65 0.60 -0.89; Ga 41: -0.65 -1.57 -0.11; O 81: 0.42 2.67 -0.30; O 116: -0.92 -2.08 1.65; O 146: -2.48 0.94 -0.97; O 111: 0.56 -2.80 -0.94; O 79: -0.31 1.25 -2.79; O 131: 2.60 0.60 -1.57; O 82: -1.44 1.62 2.22; O 153: -2.32 -1.91 -0.88; Zn 61: -1.45 2.47 -1.50; In 11: -3.05 1.15 0.98; O 93: 3.04 -1.44 0.68; Zn 67: -0.25 3.12 1.54; In 1: -1.49 -0.59 3.14; Ga 42: -2.95 -0.53 -1.96; Ga 30: 2.44 -2.66 -0.56; O 94: 0.54 -0.01 3.65", "about_this_form": ["The film doesn't go back once this defect is undone, so its changes include a lasting rearrangement."], "O": "atom 93", "is": "the most changed O within 4 Å", "neighbours_(and_how_many_O_each_metal_has)": "Ga at 1.85 Å (4 O), Ga at 1.86 Å (4 O), Zn at 2.03 Å (4 O)", "from_the_defect_Å": 3.43, "in_the_perfect_film": "Ga at 1.90 Å (4 O), Ga at 1.94 Å (4 O), Zn at 2.11 Å (4 O), In at 2.39 Å (5 O)", "moved_from_there_Å": 0.27, "initial-state_shift_in_r²SCAN_eV": 0.11, "of_which_the_change_from_the_perfect_film_eV": -0.69, "absorption_in_the_perfect_film": {"cross-section_in_Mb_at_every_0.5_eV_from_528_eV": {"r²SCAN, whole hole": "0.00 0.00 0.00 0.00 0.00 0.00 0.00 0.01 0.06 0.24 0.59 0.95 1.30 1.47 1.16 0.72 0.60 0.67 0.74 0.79 0.93 1.03 0.91 0.63 0.46 0.45 0.44 0.41 0.41 0.40 0.34 0.32 0.33 0.33 0.34 0.35 0.33 0.33 0.34 0.36 0.39", "r²SCAN, half a hole": "0.00 0.00 0.00 0.00 0.00 0.00 0.01 0.04 0.12 0.28 0.48 0.72 1.05 1.36 1.26 0.92 0.82 0.90 0.92 0.89 0.96 1.18 1.21 0.93 0.74 0.65 0.58 0.55 0.55 0.49 0.43 0.42 0.41 0.42 0.43 0.41 0.39 0.39 0.40 0.43 0.43", "LAK, whole hole": "0.00 0.00 0.00 0.00 0.00 0.00 0.00 0.01 0.07 0.29 0.66 0.99 1.32 1.43 1.03 0.63 0.57 0.64 0.70 0.77 0.90 0.98 0.87 0.60 0.45 0.44 0.43 0.39 0.40 0.39 0.34 0.32 0.32 0.32 0.35 0.36 0.33 0.32 0.34 0.36 0.38"}, "peaks_in_eV_(and_Mb)": {"r²SCAN, whole hole": "534.4 (1.47), 538.5 (1.03)", "r²SCAN, half a hole": "534.6 (1.38), 538.8 (1.25)", "LAK, whole hole": "534.3 (1.46), 538.5 (0.98)"}, "edge_eV": {"r²SCAN, whole hole": 532.51, "r²SCAN, half a hole": 532.42, "LAK, whole hole": 532.43}, "mean_energy_eV": {"r²SCAN, whole hole": 538.5, "r²SCAN, half a hole": 538.86, "LAK, whole hole": 538.47}}, "absorption_with_the_defect": {"cross-section_in_Mb_at_every_0.5_eV_from_528_eV": {"r²SCAN, whole hole": "0.00 0.00 0.00 0.00 0.00 0.00 0.01 0.05 0.14 0.26 0.47 0.92 1.28 1.20 0.94 0.76 0.70 0.71 0.75 0.77 0.84 0.90 0.80 0.66 0.59 0.54 0.48 0.45 0.42 0.41 0.39 0.34 0.31 0.32 0.32 0.34 0.36 0.36 0.36 0.35 0.35", "r²SCAN, half a hole": "0.00 0.00 0.00 0.00 0.00 0.01 0.03 0.07 0.13 0.20 0.37 0.68 1.03 1.15 1.05 0.89 0.82 0.87 0.91 0.90 0.92 1.01 1.03 0.96 0.89 0.77 0.65 0.57 0.56 0.55 0.47 0.42 0.41 0.39 0.40 0.41 0.41 0.41 0.40 0.38 0.40", "LAK, whole hole": "0.00 0.00 0.00 0.00 0.00 0.00 0.01 0.06 0.15 0.27 0.51 0.98 1.27 1.15 0.90 0.74 0.67 0.67 0.71 0.75 0.81 0.86 0.77 0.64 0.59 0.54 0.46 0.43 0.40 0.39 0.37 0.32 0.30 0.31 0.32 0.34 0.36 0.37 0.35 0.34 0.34"}, "peaks_in_eV_(and_Mb)": {"r²SCAN, whole hole": "534.1 (1.29), 538.5 (0.90)", "r²SCAN, half a hole": "534.4 (1.15), 538.8 (1.04)", "LAK, whole hole": "534.0 (1.28), 538.4 (0.86)"}, "edge_eV": {"r²SCAN, whole hole": 532.45, "r²SCAN, half a hole": 532.69, "LAK, whole hole": 532.42}, "mean_energy_eV": {"r²SCAN, whole hole": 538.61, "r²SCAN, half a hole": 539.01, "LAK, whole hole": 538.57}}, "change_from_the_perfect_film_eV": {"edge": {"r²SCAN, whole hole": -0.06, "r²SCAN, half a hole": 0.28, "LAK, whole hole": -0.01}, "mean energy": {"r²SCAN, whole hole": 0.11, "r²SCAN, half a hole": 0.15, "LAK, whole hole": 0.09}}, "run_times": ["r²SCAN ground state, with core levels and field gradients, in VASP, 2 runs (170 to 171 atoms): 832 to 1,251 s each on 16 vCPUs (AMD EPYC).", "r²SCAN single point with a core hole, and its absorption at that density, in VASP, 2 runs (170 to 171 atoms): 3,096 to 3,708 s each on 16 vCPUs (AMD EPYC, Intel Xeon).", "r²SCAN single point with half a core hole, and its absorption at that density, in VASP, 2 runs (170 to 171 atoms): 1,975 to 2,600 s each on 16 vCPUs (AMD EPYC, Intel Xeon).", "LAK single point with a core hole, and its absorption at that density, in VASP, 2 runs (170 to 171 atoms): 1,689 to 2,507 s each on 16 vCPUs (AMD EPYC).", "LAK ground state, with core levels and field gradients, in VASP, 2 runs (170 to 171 atoms): 949 to 967 s each on 16 vCPUs (AMD EPYC, Intel Xeon)."]}